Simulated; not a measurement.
{"material": "amorphous SiO₂/largely crystalline HfO₂ with an oxide layer of 50% Gd and 50% Sm", "family": "dipole layers between amorphous silica and largely crystalline hafnia", "design": {"dopant": "Sm", "codopant": "Gd", "share": 50}, "added_cations_1e14_per_cm2": {"Gd": 3.63, "Sm": 3.63}, "method": "Learned potentials made this structure. NEP89 quenched the two films, and PET-MAD relaxed them, and then, with every mass set to 25 u, melted the middle of the stack at 5000 K, held it at 3200 K for 4.5 ps, cooled it to 1400 K in 9 ps and then to 100 K, and relaxed it. r²SCAN in VASP at 420 eV (PAW, Γ point, dipole correction) then relaxed it for up to 12 steps, towards 0.12 eV/Å. Atoms tagged 0 stayed where the potentials put them, and those tagged 2 moved as one body. A threshold shift is the vacuum step of a blank, which is the same stack with a layer of HfO₂, less this stack's. The learned potential is poor for open 4f shells, so it melted Y in place of Gd, and only the DFT relaxation tells the two apart. There Gd is trivalent, with its 4f electrons held in the core, so their levels are left out of the gap. The learned potential is poor for open 4f shells, so it melted Y in place of Sm, and only the DFT relaxation tells the two apart. There Sm is trivalent, with its 4f electrons held in the core, so their levels are left out of the gap. Our DFT code has no PAW file of Eu, Gd or Yb with 4f in the core, so VASP calculated these cells. The undoped ones are our DFT code's.", "check_against_measurements": "This method missed its check: for six elements, differences between mean shifts were 0.32 V off, where 0.25 was allowed and predicting no change gives 0.44. That supports a large change's direction, and not its size. The other quantities are unchecked. Measured with Gd alone, in other stacks: about −0.35 V from a cap of unknown dose, though +0.11 V without the gate's silicon overlayer (Caraveo-Frescas et al., Applied Physics Letters, 2012). No measured shift was compared for Sm.", "limits": "There is no silicon channel, gate metal or fixed charge, and the layer was put at the interface by hand. The potentials have no explicit long-range electrostatics. PET-MAD's energies favour large dipoles more than r²SCAN's do, so it probably exaggerates differences between layers. The slab's free faces can set its gap. The melt's height is fixed by an assumed volume for each oxide, which the added thickness mostly repeats.", "note": "This is one small glass. Its step scatters from glass to glass by 0.6 to 1.2 V, depending on the layer, so only the mean of many is a prediction. A state's shares are of its weight inside VASP's PAW spheres, and another division would give other shares.", "caution": "Some of these results are doubtful; see the notes after them.", "zero_of_the_shifts": "The blank only adds HfO₂ to HfO₂, which should shift nothing, yet its vacuum step lies 0.26 ± 0.05 V from that of the stack with no layer, for an unknown cause. So the zero of these shifts is unsure by about that much, and those from the blank were mostly more negative than the measured ones.", "threshold_shift_of_all_cells_V": {"mean": -0.564, "standard_error": 0.083, "cells": 127, "mean_from_the_stack_with_no_layer": -0.296}, "r2SCAN": {"vacuum_step_hafnia_less_silica_eV": -0.194, "slab_gap_eV": 3.748, "highest_filled_state_shares": {"O": 0.94, "Si": 0.0, "Hf": 0.06, "Sm": 0.0, "Gd": 0.0}, "lowest_empty_state_shares": {"O": 0.39, "Si": 0.23, "Hf": 0.07, "Sm": 0.13, "Gd": 0.18}, "threshold_shift_V": -1.425, "largest_force_left_eV_per_angstrom": 0.107, "dopants": {"Gd": {"effective_coordination_number": 5.36, "oxygen_bond_angstrom": 2.299, "share_of_its_oxygens_on_Si": 0.37, "share_of_its_oxygens_on_Hf": 0.53}, "Sm": {"effective_coordination_number": 5.52, "oxygen_bond_angstrom": 2.321, "share_of_its_oxygens_on_Si": 0.6, "share_of_its_oxygens_on_Hf": 0.45}}, "Si_O_Si_bridges": 42, "oxygens_on_one_Si": 12, "O_O_bonds": 0}, "structure_from_the_learned_potentials": {"cell_angstrom": [10.5, 10.5, 30.0], "elements": "O O O O O O Si Si O Si Si O Si Si O O O Si O O O O O Si O Si O O O O O O Si O O Si Si Si O Si O O O O Si O O O Si O O Si Si Si O Si O O O Si O Si O O O Si O O O Si O O O Hf O Hf O O Hf O O O O O Hf Hf O O O O O O Hf O Hf O O O O Hf O O O O O O Hf Hf Hf Hf O O Hf O O O Hf Hf O O O Hf O O O Hf Hf Hf O Hf O O O Hf Hf O O Hf O O O O O Hf Sm O Sm O O Sm O O O O Sm O Gd Gd Gd O O O O Gd", "tags": "01001011010111000000111110000110010111011001010100001110001000111111111121122112221212221211211211112221111212112222212221212222212112111211211111111111111111111111", "positions_angstrom": [[6.141, 8.973, 7.679], [0.49, 2.81, 12.836], [9.391, 1.949, 9.439], [10.166, 5.298, 6.633], [0.724, 7.647, 10.256], [6.963, 2.756, 8.792], [8.454, 3.243, 9.6], [3.162, 7.966, 13.225], [1.742, 6.793, 5.861], [4.443, 8.694, 10.78], [8.683, 5.002, 7.239], [8.654, 0.362, 11.444], [10.199, 2.134, 14.121], [5.684, 7.536, 16.487], [5.403, 3.307, 6.834], [3.148, 7.397, 8.038], [1.824, 9.548, 8.362], [3.17, 6.574, 6.633], [3.683, 3.306, 8.812], [4.172, 9.455, 9.429], [5.606, 9.517, 11.541], [6.72, 1.914, 12.588], [8.867, 6.713, 11.133], [3.368, 3.484, 10.479], [5.074, 7.263, 10.464], [0.199, 6.823, 6.384], [8.494, 9.266, 6.955], [4.538, 7.1, 5.905], [6.724, 8.22, 5.384], [4.199, 2.584, 11.623], [9.418, 3.35, 14.763], [7.877, 6.436, 7.018], [0.592, 8.653, 8.949], [1.713, 3.425, 10.659], [10.077, 9.801, 9.433], [9.017, 0.412, 9.876], [10.439, 6.938, 11.497], [6.124, 8.81, 12.904], [7.638, 0.006, 9.194], [7.675, 6.149, 12.103], [4.708, 8.496, 13.682], [3.407, 5.007, 6.885], [8.854, 4.558, 8.813], [0.484, 5.385, 11.939], [5.357, 8.448, 6.322], [8.256, 5.382, 13.395], [4.016, 9.436, 6.664], [4.576, 1.165, 13.937], [8.147, 7.855, 6.173], [7.968, 3.675, 6.554], [6.979, 1.038, 6.846], [7.304, 10.127, 7.667], [5.135, 2.363, 13.033], [5.268, 5.696, 10.302], [7.169, 9.894, 13.498], [4.506, 4.257, 7.801], [0.11, 7.644, 7.786], [5.345, 5.358, 8.714], [6.863, 7.425, 12.688], [3.329, 9.028, 8.113], [9.567, 7.525, 5.405], [6.842, 2.643, 7.182], [9.245, 3.653, 11.049], [9.068, 0.96, 13.778], [3.1, 8.541, 11.695], [7.794, 0.718, 12.769], [3.928, 4.969, 10.84], [3.092, 6.41, 13.407], [6.628, 5.301, 11.131], [0.34, 3.781, 11.522], [0.066, 7.728, 12.895], [2.243, 8.854, 14.288], [10.332, 3.685, 24.614], [3.304, 9.664, 19.04], [0.188, 6.626, 18.278], [10.33, 10.375, 23.089], [5.081, 9.257, 22.801], [6.942, 5.358, 20.976], [5.304, 6.678, 20.543], [5.08, 6.535, 22.602], [5.081, 4.005, 22.792], [6.829, 3.686, 24.611], [0.52, 2.802, 17.42], [8.58, 9.26, 22.796], [5.084, 1.307, 20.563], [6.831, 5.124, 23.082], [10.333, 6.491, 24.554], [10.328, 1.242, 24.566], [6.698, 2.608, 20.385], [1.58, 9.255, 22.797], [10.231, 5.372, 20.936], [3.358, 5.721, 20.759], [1.58, 7.783, 24.186], [3.54, 0.08, 20.927], [3.531, 4.427, 18.874], [8.582, 4.01, 22.8], [1.598, 4.792, 19.091], [9.246, 5.121, 16.461], [0.214, 9.681, 17.012], [6.795, 9.306, 19.225], [5.088, 1.284, 22.605], [8.581, 6.537, 22.599], [3.328, 8.931, 24.616], [6.759, 0.094, 20.956], [4.693, 8.334, 19.668], [1.562, 0.324, 18.931], [7.099, 4.156, 19.166], [1.581, 2.536, 24.19], [8.702, 6.844, 20.53], [5.08, 7.784, 24.189], [1.908, 8.19, 19.316], [9.009, 3.18, 19.342], [10.333, 5.122, 23.083], [3.331, 6.488, 24.558], [1.585, 6.532, 22.6], [10.329, 8.932, 24.613], [3.331, 10.369, 23.088], [0.055, 9.383, 19.325], [6.83, 6.492, 24.557], [6.831, 8.933, 24.614], [8.582, 1.29, 22.605], [1.255, 1.038, 17.043], [1.583, 4.003, 22.796], [8.397, 5.663, 18.849], [3.332, 3.682, 24.613], [3.332, 5.121, 23.083], [8.58, 7.787, 24.184], [5.082, 2.538, 24.187], [3.333, 1.24, 24.557], [8.488, 1.434, 20.348], [1.577, 1.283, 22.608], [8.726, 8.423, 18.997], [3.027, 9.247, 17.114], [6.831, 10.375, 23.09], [10.228, 4.457, 18.182], [10.416, 7.935, 20.813], [5.33, 5.33, 19.011], [8.581, 2.537, 24.191], [8.079, 0.37, 18.774], [10.025, 0.141, 20.79], [6.835, 1.243, 24.565], [3.845, 3.979, 17.002], [4.138, 2.64, 19.332], [1.344, 6.466, 20.393], [8.646, 7.144, 17.133], [0.688, 1.129, 14.953], [0.038, 9.365, 14.458], [10.156, 7.563, 15.53], [6.737, 3.432, 17.277], [3.958, 10.047, 15.267], [5.318, 3.698, 14.017], [6.519, 7.736, 17.899], [1.679, 5.592, 15.693], [6.96, 7.913, 20.738], [7.438, 4.351, 15.257], [5.739, 9.069, 15.961], [1.671, 7.512, 16.849], [3.72, 5.183, 15.106], [10.428, 5.635, 14.459], [4.178, 6.877, 16.428], [5.195, 0.274, 18.715], [6.698, 6.415, 15.781], [3.154, 1.266, 16.507], [4.959, 2.111, 17.258]]}, "structure_after_r2SCAN": {"cell_angstrom": [10.5, 10.5, 30.0], "elements": "O O O O O O Si Si O Si Si O Si Si O O O Si O O O O O Si O Si O O O O O O Si O O Si Si Si O Si O O O O Si O O O Si O O Si Si Si O Si O O O Si O Si O O O Si O O O Si O O O Hf O Hf O O Hf O O O O O Hf Hf O O O O O O Hf O Hf O O O O Hf O O O O O O Hf Hf Hf Hf O O Hf O O O Hf Hf O O O Hf O O O Hf Hf Hf O Hf O O O Hf Hf O O Hf O O O O O Hf Sm O Sm O O Sm O O O O Sm O Gd Gd Gd O O O O Gd", "tags": "01001011010111000000111110000110010111011001010100001110001000111111111121122112221212221211211211112221111212112222212221212222212112111211211111111111111111111111", "positions_angstrom": [[6.141, 8.973, 7.679], [0.478, 2.813, 12.77], [9.391, 1.949, 9.439], [10.166, 5.298, 6.633], [0.751, 7.633, 10.22], [6.963, 2.756, 8.792], [8.442, 3.24, 9.598], [3.093, 8.081, 13.204], [1.742, 6.793, 5.861], [4.442, 8.743, 10.794], [8.683, 5.002, 7.239], [8.681, 0.404, 11.468], [10.173, 2.315, 14.12], [5.64, 7.902, 16.457], [5.403, 3.307, 6.834], [3.148, 7.397, 8.038], [1.824, 9.548, 8.362], [3.17, 6.574, 6.633], [3.683, 3.306, 8.812], [4.172, 9.455, 9.429], [5.562, 9.618, 11.556], [6.682, 2.064, 12.433], [8.835, 6.764, 11.015], [3.317, 3.564, 10.449], [5.084, 7.323, 10.462], [0.199, 6.823, 6.384], [8.494, 9.266, 6.955], [4.538, 7.1, 5.905], [6.724, 8.22, 5.384], [4.177, 2.724, 11.586], [9.565, 3.625, 14.753], [7.877, 6.436, 7.018], [0.592, 8.653, 8.949], [1.667, 3.472, 10.603], [10.077, 9.801, 9.433], [9.019, 0.415, 9.885], [10.406, 6.936, 11.422], [6.101, 8.923, 12.921], [7.638, 0.006, 9.194], [7.66, 6.264, 12.052], [4.678, 8.508, 13.663], [3.407, 5.007, 6.885], [8.854, 4.558, 8.813], [0.442, 5.407, 11.868], [5.357, 8.448, 6.322], [8.289, 5.553, 13.34], [4.016, 9.436, 6.664], [4.609, 1.396, 13.886], [8.147, 7.855, 6.173], [7.968, 3.675, 6.554], [6.979, 1.038, 6.846], [7.304, 10.127, 7.667], [5.14, 2.584, 12.968], [5.233, 5.753, 10.294], [7.152, 10.045, 13.463], [4.506, 4.257, 7.801], [0.11, 7.644, 7.786], [5.345, 5.358, 8.714], [6.902, 7.582, 12.632], [3.329, 9.028, 8.113], [9.567, 7.525, 5.405], [6.842, 2.643, 7.182], [9.19, 3.656, 11.051], [8.932, 1.263, 13.776], [3.076, 8.613, 11.663], [7.743, 0.883, 12.723], [3.843, 5.075, 10.773], [2.863, 6.541, 13.428], [6.58, 5.374, 11.152], [0.3, 3.804, 11.486], [0.02, 7.767, 12.793], [2.182, 9.064, 14.17], [10.216, 4.105, 24.61], [3.205, 10.025, 19.11], [0.144, 6.924, 18.329], [10.214, 10.795, 23.085], [4.964, 9.677, 22.798], [6.839, 5.74, 20.978], [5.191, 7.038, 20.549], [4.964, 6.955, 22.598], [4.965, 4.425, 22.788], [6.712, 4.106, 24.608], [0.411, 3.034, 17.438], [8.464, 9.68, 22.792], [5.005, 1.673, 20.579], [6.714, 5.544, 23.079], [10.217, 6.911, 24.55], [10.212, 1.662, 24.562], [6.592, 2.972, 20.37], [1.463, 9.675, 22.793], [10.109, 5.751, 20.948], [3.247, 6.089, 20.755], [1.463, 8.203, 24.182], [3.452, 0.45, 20.935], [3.428, 4.759, 18.948], [8.465, 4.43, 22.796], [1.491, 5.064, 19.141], [9.257, 5.424, 16.466], [0.05, 9.921, 17.215], [6.7, 9.659, 19.261], [4.972, 1.704, 22.601], [8.464, 6.957, 22.596], [3.211, 9.351, 24.612], [6.662, 0.468, 20.967], [4.597, 8.671, 19.639], [1.478, 0.692, 18.981], [7.008, 4.533, 19.187], [1.464, 2.956, 24.187], [8.59, 7.21, 20.544], [4.964, 8.204, 24.185], [1.838, 8.542, 19.352], [8.907, 3.53, 19.355], [10.216, 5.542, 23.079], [3.215, 6.908, 24.554], [1.469, 6.952, 22.596], [10.212, 9.352, 24.609], [3.214, 10.789, 23.084], [-0.038, 9.754, 19.37], [6.714, 6.912, 24.553], [6.715, 9.353, 24.611], [8.465, 1.71, 22.601], [1.186, 1.276, 17.067], [1.466, 4.423, 22.792], [8.318, 6.017, 18.852], [3.216, 4.102, 24.609], [3.215, 5.541, 23.079], [8.463, 8.207, 24.181], [4.966, 2.958, 24.183], [3.217, 1.66, 24.553], [8.377, 1.798, 20.356], [1.46, 1.703, 22.604], [8.621, 8.777, 19.069], [2.838, 9.742, 17.146], [6.714, 10.795, 23.086], [10.168, 4.726, 18.21], [10.32, 8.281, 20.806], [5.227, 5.672, 19.037], [8.465, 2.957, 24.188], [7.969, 0.722, 18.796], [9.912, 0.536, 20.808], [6.719, 1.663, 24.561], [3.79, 4.342, 17.083], [4.026, 2.979, 19.376], [1.22, 6.812, 20.386], [8.635, 7.544, 17.128], [0.592, 1.261, 14.965], [-0.075, 9.545, 14.203], [10.221, 7.838, 15.474], [6.659, 3.787, 17.325], [3.864, 10.316, 15.212], [5.339, 3.915, 13.932], [6.433, 8.147, 17.872], [1.732, 5.876, 15.81], [6.832, 8.266, 20.741], [7.449, 4.578, 15.263], [5.767, 9.393, 15.831], [1.618, 7.862, 16.91], [3.798, 5.521, 15.198], [10.551, 5.836, 14.474], [4.086, 7.363, 16.423], [5.088, 0.615, 18.746], [6.555, 6.693, 15.771], [3.03, 1.674, 16.433], [4.862, 2.428, 17.275]]}, "notes_on_the_results": {"known_limit": "Where our DFT code holds a lanthanide's 4f shell in the core, it uses pslibrary's PAW files with an added f projector. That projector was set by agreement with VASP, so a repeat in VASP isn't wholly independent. "}, "run_times": ["melt and quench of 2 cells with the learned potential PET-MAD, 64 runs (164 atoms): 3,923 to 6,856 s each on 4 vCPUs (AMD EPYC).", "r²SCAN relaxation in VASP, 127 runs (164 atoms): 1,276 to 7,498 s each on 16 vCPUs (AMD EPYC, Intel Xeon).", "HSE06 single point in VASP, 4 runs (164 atoms): 1,474 to 2,266 s each on 16 vCPUs (AMD EPYC)."]}